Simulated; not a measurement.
{"formula": "Al2O3", "space_group": "C2/m", "property": "point defect", "of": {"defect": "Ga on Al's site", "site": ["Al", "4i", 0.0904, 0, 0.2957]}, "method": {"name": "HSE06 supercell at one k-point, with the atoms relaxed from where r²SCAN left them after a search in PBEsol, and corrected for its size, with r²SCAN's changes of energy in a larger supercell of 190 atoms", "program": "VASP 6.6.1, with our DFT code for the band gap and the permittivities, and pydefect 0.10.1 for the correction", "known_error": "This sort of defect wasn't checked systematically, but donors' levels deeper than 0.1 eV were 0.3 eV from measured ones on average, and anion vacancies' 0.5 eV; those tests had no larger supercell and no relaxation in the hybrid."}, "notes": ["An electron that might trap itself beside it wasn't sought. An element's sites are numbered in the order in which the structure lists them.", "The remaining notes are on the crystal's structure and ground state.", "A real form can lie above another if it is made at high pressure or temperature. DFT can also misrank two forms, as r²SCAN puts rutile above anatase, and hcp Co above bcc.", "The gap in r²SCAN is typically 20 to 30% too narrow, by our tests."], "caution": "Some of these results are doubtful; see the notes after them.", "values": {"stable_charges": null, "transition_levels": null}, "structure": {"cell": {"a": 11.809, "b": 2.91, "c": 5.62, "beta": 104.05}, "sites": [["Al", "4i", 0.0904, 0, 0.2957], ["Al", "4i", 0.342, 0, 0.1828], ["O", "4i", 0.1606, 0, 0.6089], ["O", "4i", 0.1735, 0, 0.067], ["O", "4i", 0.4952, 0, 0.7573]], "relaxed_in": "r²SCAN", "starting_structure": "a measured one from the Crystallography Open Database"}, "ground_state": {"method": "r²SCAN", "program": "our DFT code", "energy_above_hull_meV_per_atom": 21, "magnetic_order": "none"}, "notes_on_the_results": {"notes": ["Charges from +2 to −2 were calculated, in a supercell of 100 atoms whose images lie 10.2 Å apart. There, at one mean-value k-point, away from Γ, VASP relaxed 62 defect structures with PBEsol, and then, with r²SCAN, the best at each charge that the defect held. A relaxation stops, often at its first step in the second functional, once it is predicted to gain under 4 meV more in the first or 8 meV in the second, and that gain is counted. One that runs out of steps may have up to 50 meV left. The size correction (after Kumagai and Oba) uses a static permittivity of 8.0 to 8.5 by axis. Each of two sites of Al had its own search through the charges. The numbers here are for the site Al1, on which the defect costs least in r²SCAN, to within 0.1 eV, in mid-gap.", "VASP then relaxed the perfect cell and five of the defect's structures in HSE06, on the same lattice. The perfect cell's atoms hardly moved. The valence-band top is the perfect cell's highest level, moved by r²SCAN's step from its k-point to the true top. The gap of 6.58 eV is HSE06's by our DFT code on r²SCAN's structure, plus the 0.02 eV by which relaxing widened it at the cell's k-point.", "With r²SCAN, VASP also relaxed the states that are stable or nearly so in a larger supercell, of 190 atoms whose images lie 12.9 Å apart, and corrected them likewise. That changed their energies by 0.00 eV at +1, −0.01 eV at 0 and 0.00 eV at −1. HSE06 wasn't run in that cell, and its energies at those charges are given the same changes.", "Its levels in HSE06 aren't settled, since the study in r²SCAN, with self-interaction taken out, traps a hole on it, and the hybrid binds it less than that study does, and by under 0.6 eV if at all, starting from a structure from that study.", "Counting from the valence-band top, the study from r²SCAN's energies, in HSE06's gap of 6.56 eV on r²SCAN's structure, has (+1/0) at 0.63 eV. That study's energy at a charge of +1 isn't plain r²SCAN's, whose self-interaction tends to spread a carrier. The trapped hole's energy is taken from its orbital, as calculated in the same structure without that carrier. Not all of that study's levels are settled.", "These further numbers aren't settled. By HSE06's own states, at +2, +1, 0, −1 and −2, (+1/0) lies 0.14 eV inside the valence band, and the charge is 0 throughout the gap.", "The remaining notes are on the crystal's structure and ground state.", "The crystal lies 21 meV per atom above another structure of this formula, a measured one (COD 2300448) in space group R-3c."]}, "run_times": {"this_property": ["Our DFT code, r²SCAN single point (10 atoms, 96 k-points): 4 s on 4 vCPUs (AMD EPYC 9R45).", "Our DFT code, HSE06 single point with band energies (10 atoms, 80 k-points, bands at 3 k-points): 26 s on 16 vCPUs (AMD EPYC).", "Our DFT code, r²SCAN single point with band energies (10 atoms, 200 k-points, bands at 4 k-points): 7 s on 4 vCPUs (AMD EPYC).", "Our DFT code, r²SCAN DFPT Γ-point phonons, permittivity and Born charges with their ground state (10 atoms, 96 k-points, further k-points of its own for the field's response): 26 s on 4 vCPUs (Intel Xeon 6975P-C).", "pydefect, finite-size charge corrections, 75 runs: 2 to 4 s each on 4 vCPUs, summing to 2.7 min.", "Its runs, timed or not, include those on the perfect crystal, and the semilocal search for the defect's structures."]}}